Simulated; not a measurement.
{"formula": "Ba6SbI3Br2", "space_group": "C2/m", "property": "Bader charges", "method": {"name": "r²SCAN+rVV10, with Bader's analysis of the density", "program": "our DFT code", "known_error": "In our tests on over 100 crystals, our DFT code's and VASP's mean charges of an element differed by 0.01 e in the median, and by about 0.3 e at most, in perchlorates, where our DFT code's match a calculation with all the electrons."}, "notes": ["A Bader charge is not an oxidation state: in a salt it's usually smaller, and in an alloy it also counts how the atoms share the space.", "Our own script averages the atoms' charges, and gives any maximum of the density on a bond between two like atoms of a non-metal or metalloid to those atoms.", "Electrons between the atoms, as in an electride, count as an atom's unless the density has a maximum there.", "The values leave out spin–orbit coupling."], "values": {"mean_charges_e": {"Ba": 1.19, "Sb": -2.05, "I": -1.02, "Br": -1.02}, "mean_basin_volumes_Å3": {"Ba": 31.6, "Sb": 57.3, "I": 51.3, "Br": 39.7}}, "structure": {"cell": {"a": 8.25, "b": 14.377, "c": 8.567, "beta": 109.03}, "sites": [["Ba", "4i", 0.2572, 0, 0.7692], ["Ba", "8j", 0.2444, 0.1668, 0.2312], ["Sb", "2a", 0, 0, 0], ["I", "2d", 0, 0.5, 0.5], ["I", "4h", 0, 0.165, 0.5], ["Br", "4g", 0, 0.3329, 0]], "relaxed_in": "r²SCAN+rVV10", "starting_structure": "a calculated one from the Alexandria database"}, "ground_state": {"method": "r²SCAN+rVV10", "program": "our DFT code", "energy_above_hull_meV_per_atom": 36, "magnetic_order": "none"}, "run_times": {"this_property": ["Our DFT code, r²SCAN+rVV10 single point with Bader charges (12 atoms, 192 k-points): 73 s on 16 vCPUs (Intel Xeon)."]}}